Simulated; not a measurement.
{"series": "Core levels after adsorption of the hydrides of Ge, As, Se and Br on Mo(110), with half a layer of O in threefold hollows (2×1)", "what_changes": "the element", "about": "These values are gathered from the members' own records, and the series may have further members that aren't given here. A pair of members is compared in the methods that have both. The methods disagree on it if two put it in opposite orders, each by more than any stated margin, and it's otherwise too close to tell if one is within that margin. Signs are counted likewise. A percentage is null where the mean size is within the margin. Agreement between methods doesn't show that they're right.", "quantities": [{"quantity": "shift of the named atom's line from the free molecule's, in eV", "methods_and_checks": ["Plane-wave PAW DFT in VASP 6.6.1, as the difference of total energies with and without a core hole, corrected on a surface for the hole's periodic images. Each functional takes the same structure, which r²SCAN+rVV10 in our DFT code relaxed, mostly from a learned potential's proposal. Each element's binding energies are tied to one measured line, so the functionals' agreement on their size shows little, and it's their changes between members that test them. The runs have a frozen core, and on our test molecules r²SCAN's 2p shifts of Al, Si, P and S were on average 6 to 7% larger than all-electron PySCF's, by up to 0.6 eV, and some metals' were off by as large a share or more. A small shift whose initial- and final-state parts nearly cancel can be off by a larger one. A member with unlike atoms of an element gives the sort that its note names. Unless the quantity names an element, that atom can be of another element from one member to the next, as the one that binds comes first. Outside metals each face has its own zero, its vacuum level, so a change of binding energy between faces includes that of their potentials, and spectra wouldn't show it as it stands. Members can differ in their site and coverage, and their own records have the known errors."], "members": [{"member": "GeH4", "note": "3d5/2 of Ge in GeH4, bonded to 4 H; counted from free GeH4's Ge bonded to 4 H; its sort is unchecked against measurements", "r²SCAN": -1.57, "RPBE": -1.71, "PBEsol": -1.58}, {"member": "AsH3", "note": "3d5/2 of As in AsH3, bonded to 3 H, and to Mo of the surface; counted from free AsH3's As bonded to 3 H; its sort is unchecked against measurements", "r²SCAN": -1.23, "RPBE": -1.4, "PBEsol": -1.23}], "agreement": {"margin": 0.1, "all methods": {"on_each_member's_sign": {"agree": 2, "disagree": 0}, "on_each_pair's_order": {"agree": 1, "disagree": 0}}, "RPBE against r²SCAN": {"on_each_member's_sign": {"agree": 2, "disagree": 0}, "on_each_pair's_order": {"agree": 1, "disagree": 0}, "mean_difference": -0.155, "mean_absolute_difference_as_percent_of_the_mean_size": 11.1, "mean_absolute_difference_in_changes_between_members_as_percent_of_their_mean_size": 8.8}, "PBEsol against r²SCAN": {"on_each_member's_sign": {"agree": 2, "disagree": 0}, "on_each_pair's_order": {"agree": 1, "disagree": 0}, "mean_difference": -0.005, "mean_absolute_difference_as_percent_of_the_mean_size": 0.4, "mean_absolute_difference_in_changes_between_members_as_percent_of_their_mean_size": 2.9}}}, {"quantity": "shift from the substrate's own line, of a surface atom that the species has changed, in eV", "methods_and_checks": ["Plane-wave PAW DFT in VASP 6.6.1, as the difference of total energies with and without a core hole, corrected on a surface for the hole's periodic images. Each functional takes the same structure, which r²SCAN+rVV10 in our DFT code relaxed, mostly from a learned potential's proposal. Each element's binding energies are tied to one measured line, so the functionals' agreement on their size shows little, and it's their changes between members that test them. The runs have a frozen core, and on our test molecules r²SCAN's 2p shifts of Al, Si, P and S were on average 6 to 7% larger than all-electron PySCF's, by up to 0.6 eV, and some metals' were off by as large a share or more. A small shift whose initial- and final-state parts nearly cancel can be off by a larger one. A member with unlike atoms of an element gives the sort that its note names. Unless the quantity names an element, that atom can be of another element from one member to the next, as the one that binds comes first. Outside metals each face has its own zero, its vacuum level, so a change of binding energy between faces includes that of their potentials, and spectra wouldn't show it as it stands. Members can differ in their site and coverage, and their own records have the known errors."], "members": [{"member": "GeH4", "note": "3d5/2 of surface Mo bonded to H, O and 10 Mo; its sort is unchecked against measurements", "r²SCAN": 0.15, "RPBE": 0.11, "PBEsol": 0.11}, {"member": "AsH3", "note": "3d5/2 of surface Mo bonded to O and 10 Mo, and to As of the species; its sort is unchecked against measurements", "r²SCAN": 0.07, "RPBE": 0.04, "PBEsol": 0.04}], "agreement": {"margin": 0.1, "all methods": {"on_each_member's_sign": {"agree": 1, "disagree": 0, "too_close_to_tell": 1}, "on_each_pair's_order": {"agree": 0, "disagree": 0, "too_close_to_tell": 1}}, "RPBE against r²SCAN": {"on_each_member's_sign": {"agree": 1, "disagree": 0, "too_close_to_tell": 1}, "on_each_pair's_order": {"agree": 0, "disagree": 0, "too_close_to_tell": 1}, "mean_difference": -0.035, "mean_absolute_difference_as_percent_of_the_mean_size": 31.8, "mean_absolute_difference_in_changes_between_members_as_percent_of_their_mean_size": null}, "PBEsol against r²SCAN": {"on_each_member's_sign": {"agree": 1, "disagree": 0, "too_close_to_tell": 1}, "on_each_pair's_order": {"agree": 0, "disagree": 0, "too_close_to_tell": 1}, "mean_difference": -0.035, "mean_absolute_difference_as_percent_of_the_mean_size": 31.8, "mean_absolute_difference_in_changes_between_members_as_percent_of_their_mean_size": null}}}]}